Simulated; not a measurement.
{"step": "Ni(CH2CHCH2)(Cp)* → Ni(Cp)* + CH2CHCH2*", "covered_by": "Si*, 18 in the cell, or 15.6 a nm²", "abbreviations": {"Cp": "cyclopentadienyl, C5H5"}, "face": "NiSi₂(111)", "about": "Part of a network of reactions for the thermal atomic layer deposition of NiSi2 on itself. The slab was cut from the crystal at rev-vdW-DF2's lattice (a = 5.437 Å), and is 10.9 Å thick, with its lowest 50% of atoms held and Si outermost. In rev-vdW-DF2 it had the lowest surface energy of 18 endings of 9 low-index faces that aren't polar, each in its smallest cell, at chemical potentials midway between those of the film's equilibria with its two neighbouring solids. In rev-vdW-DF2's tests of this slab with Cl, CO and an adatom, a finer k-mesh than the energies' moved an energy of adsorption by up to 0.02 eV (2.5%), a wider cell (where the site was the same) by 0.009 eV (1.1%), and more held layers by 0.01 eV (1.2%), where the percentages are of those energies' mean size.", "method": "Plane-wave PAW DFT in our DFT code. rev-vdW-DF2 made the structures and vibrations, from starts that learned potentials proposed, and r²SCAN+rVV10, optB88-vdW and RPBE are single points on those structures. optB88-vdW is close kin to rev-vdW-DF2, so their agreement shows little. RPBE has no dispersion, so it binds large fragments too weakly, to the slab and to each other. A star marks what is adsorbed. Energies are electronic, with no zero-point energy unless they say so. PET-MAD ran with D3 dispersion. The slab is Ni36Si72, with its lowest 54 atoms held, in a cell of 1.15 nm² by 32.5 Å, with a dipole correction. Its k-mesh is 2×2 shifted for structures and 3×3 shifted for energies, which are extrapolated from a Gaussian smearing of 0.2 eV. Each energy had a search for lower electronic states. rev-vdW-DF2's also tested for a magnet, and the other methods have spin only where it found one. In a bond or a structure the slab's atoms are marked (s) and the layer's (l), and z is from the slab's highest atom under the layer alone. Atoms count as bonded within 1.22 times the sum of their covalent radii plus 0.1 Å, and hollows of different stacking aren't told apart. Wavenumbers are with the slab held still, so by the reduced mass the stretch of a bond to one of its atoms is too low, by up to about half where that atom is much the lighter. The layer is held still too, so the stretch of a heavy atom's bond to one of its light atoms can be several times too low. The layer serves as the surface. Its atoms stay near their places in the lowest arrangement found in which all touch the slab, and none of the slab's moves by over about 1.8 Å. Each energy is taken against that layer alone. Whatever the equation names is added to the whole layer. Whether such a layer would form, or last at a process's temperature, isn't tested here. Each reactant and product is at its lowest found, in a cell of its own with the whole layer. But Ni(CH2CHCH2)(Cp)* was sought by landing the free molecule, so a lower form may lie behind a barrier. A path may pass through such a form, and the values still count from the given one.", "the_layer_alone_in_rev-vdW-DF2": {"copies_by_their_bonds": {"Si to 1 Ni and 3 Si": 9, "Si to 1 Si": 9}, "contacts_of_bonding_length_between_copies": {"Si–Si": 27}}, "search": "The learned potential PET-MAD began 64 scans, and refined the lowest. Another search began from a low pose of Ni(CH2CHCH2)(Cp)* that DFT had relaxed. DFT tried only the lowest few paths, and a lower one may exist. Moves between sites are taken to be faster than the step.", "known_errors": ["Against 15 barriers of small molecules on Ru, Rh, Ir and NiAl, derived from measurements (three are those of functionals that match molecular beams, one of them RPBE), the mean absolute error was 0.41 eV (46% of the mean size) in rev-vdW-DF2, 0.50 (55%) in r²SCAN+rVV10, 0.35 (39%) in optB88-vdW and 0.16 (18%) in RPBE. On average rev-vdW-DF2 put the 7 from the gas 0.56 eV (77%) too low, the 5 splittings on the surface 0.29 eV (31%) too low and the 3 recombinations 0.28 eV (22%) too high. In rev-vdW-DF2, 29 differences between them of over 0.2 eV (0.87 on average) were 58% off, and 86% had the right sign. So rev-vdW-DF2 missed our pass mark (0.2 eV and 25%, with differences under 50% off and 85% right in sign). RPBE met it. Trends between faces are barely tested. No measured case had a halogen, a precursor or a large ligand, or was on Mo or a silicide.", "In all 26 whole reactions that were checked against tabulated enthalpies (of metal halides, carbonyls and RuO₄), all four methods put the way from the gaseous precursor to the film too far uphill, by a mean 1.6 to 1.9 eV a molecule (47% to 57% of the mean size). Their spread doesn't show this error, and how it's shared among the steps is unknown.", "That check is of clean faces. Among spectators only two values were checked, water's binding among O on Ru and CO's barrier to burning among O on Rh (with 0.44 of a layer, against the measured 0.5), and the mean absolute error was 0.18 eV (20% of the mean size) in rev-vdW-DF2, 0.33 (37%) in r²SCAN+rVV10, 0.18 (21%) in optB88-vdW and 0.27 (30%) in RPBE. These are too few for a pass.", "A lower arrangement may exist. A fragment that is no step's reactant has seldom had such a start.", "Of 161 random states and tops on covered faces, a search twice as long from another seed found one lower by over 0.1 eV for 29 (18%), by 1.12 eV at most, and only a higher one for 25. It found one for 1 of the 2 that had none.", "In 14 random cases with no spin in the narrower cells, VASP's r²SCAN+rVV10 gave the saddles' heights over their two ends within 0.008 eV of this program's on average (1.0% of their mean size), and 0.04 eV at worst."], "outcome": "The top is a saddle that was converged on DFT's forces, with a negative curvature along its mode. DFT relaxations from its two sides gave the structures before and after it. Those could stop at 0.05 eV/Å, so either may be a shelf and no true minimum. It's the highest point of a path of several stages, not all of which DFT followed. The reactants are still whole on both sides of this saddle, so it only changes how they're bound. ", "top_above_the_reactants_eV": {"covered": {"rev-vdW-DF2": 0.55, "r²SCAN+rVV10": 0.79, "optB88-vdW": 0.65, "RPBE": 1.1, "range": "0.55 eV, 71% of their mean size (0.24 eV without RPBE)"}, "clean": {"rev-vdW-DF2": 0.31, "r²SCAN+rVV10": 0.43, "optB88-vdW": 0.25, "RPBE": 0.27}}, "top_above_the_free_molecule_eV": {"covered": {"rev-vdW-DF2": -0.49, "r²SCAN+rVV10": -0.57, "optB88-vdW": -0.7, "RPBE": 0.64, "range": "1.34 eV, 223% of their mean size (0.21 eV without RPBE)", "signs": "differ, but only by RPBE's"}, "clean": {"rev-vdW-DF2": -1.41, "r²SCAN+rVV10": -1.51, "optB88-vdW": -1.59, "RPBE": -0.18}}, "rise_of_the_top_from_the_clean_face_eV": {"rev-vdW-DF2": 0.92, "r²SCAN+rVV10": 0.94, "optB88-vdW": 0.89, "RPBE": 0.82, "range": "0.12 eV, 13% of their mean size (0.05 eV without RPBE)", "signs": "agree"}, "rates": {"about": "By transition-state theory, at kT/h over the highest in free energy of the top and the two sides, with no tunnelling, diffusion or count of equivalent paths. Where two fragments meet, a constant is per site, and is to be multiplied by both coverages. The adsorbate's atoms vibrate harmonically on a rigid slab, with imaginary modes and those under 50 cm⁻¹ raised to that, which understates the entropy of what is loosely bound. They leave out the layer's own vibrations and the entropy of its arrangements. The products apart have no energy here, so no rise to them is counted.", "°C": [200, 300, 400], "forward": {"rev-vdW-DF2_zero_point_change_to_the_top_eV": -0.03, "rev-vdW-DF2_prefactor_over_the_top_at_300_°C_per_s": "2.3e+11", "log10_rate_constant_per_s": {"rev-vdW-DF2": [5.8, 6.8, 7.4], "r²SCAN+rVV10": [3.3, 4.6, 5.6], "optB88-vdW": [4.7, 5.8, 6.6], "RPBE": [-0.1, 1.9, 3.3], "range": [5.9, 4.9, 4.1], "range_without_RPBE": [2.5, 2.2, 1.8]}}, "from_the_gas": {"about": "Of an ideal gas that is trapped at every collision, and then either leaves or takes this step, on 15 sites a nm².", "collisions_per_site_and_s_at_10_Pa": [6300.0, 5700.0, 5300.0], "log10_chance_per_collision": {"rev-vdW-DF2": [-1.0, -1.8, -2.3], "r²SCAN+rVV10": [-0.4, -1.2, -1.8], "optB88-vdW": [0.0, -0.3, -0.8], "RPBE": [-13.0, -11.7, -10.8], "range": [13.0, 11.4, 10.0], "range_without_RPBE": [1.0, 1.5, 1.5]}}}, "in_rev-vdW-DF2": {"apart": {"Ni(CH2CHCH2)(Cp)*": "C to 1 Si", "Ni(Cp)*": "Ni to 4 Si; C to 1 Si"}, "along_the_path": {"before": {"eV_against_the_top_on_the_structures_mesh": -0.54, "parting_Ni1–C5_Å": 1.96, "bonded": "C to 1 Si"}, "top": {"eV_against_the_top_on_the_structures_mesh": 0.0, "parting_Ni1–C5_Å": 1.9, "bonded": "C to 1 Si (×2)"}, "after": {"eV_against_the_top_on_the_structures_mesh": -0.53, "parting_Ni1–C5_Å": 1.98, "bonded": "Ni to 1 Si; C to 1 Si (×2)"}}, "at_the_top": {"bonds_to_the_slab_Å": {"C2–Si(l)": [2.06], "C7–Si(l)": [1.95]}, "own_bonds_Å": {"Ni1–C2": 2.12, "Ni1–C5": 1.9, "C2–C5": 1.48, "C5–C7": 1.5, "Ni1–C10": 2.14, "Ni1–C12": 2.1, "C10–C12": 1.43, "Ni1–C14": 2.03, "C12–C14": 1.43, "Ni1–C16": 2.12, "C14–C16": 1.44, "Ni1–C18": 2.18, "C10–C18": 1.43, "C16–C18": 1.42}, "bader_charge_e": -0.92, "bader_charges_e": {"Ni1": 0.54, "C2": -0.55, "C5": -0.14, "C7": -0.58, "C10": -0.12, "C12": -0.11, "C14": -0.12, "C16": -0.1, "C18": -0.1}, "work_function_eV": {"the_layer_alone": 4.77, "with_it": 3.98}, "wavenumbers_cm-1": "23i 33 40 71 88 115 161 235 248 257 305 355 413 420 477 557 577 607 735 756 773 779 802 803 811 844 864 869 893 944 980 986 995 1032 1035 1043 1104 1130 1160 1241 1307 1313 1324 1354 1395 1402 1414 2645 2834 2959 3001 3019 3123 3128 3138 3140 3153", "structure_Å": "Ni1 0.00 0.00 5.52; C2 -0.91 1.56 4.43; H3 -1.37 0.54 4.29; H4 -1.51 2.21 5.08; C5 0.55 1.62 4.68; H6 1.16 1.12 3.90; C7 1.10 2.99 4.93; H8 2.14 3.00 5.30; H9 0.47 3.62 5.57; C10 -0.58 -1.89 6.34; H11 -1.25 -2.61 5.86; C12 0.83 -1.82 6.16; H13 1.44 -2.48 5.55; C14 1.30 -0.70 6.92; H15 2.33 -0.37 7.00; C16 0.18 -0.13 7.63; H17 0.21 0.72 8.31; C18 -0.98 -0.87 7.26; H19 -2.00 -0.67 7.59; Si(l) -0.89 2.23 2.48; Si(l) 1.07 3.49 3.04"}}, "notes": ["Ni(CH2CHCH2)(Cp)* is bound differently on the clean face (Ni to 1 Si; C to 1 Si), so the two faces' values are of unlike states.", "Ni(CH2CHCH2)(Cp)* is taken as it lands from the gas, with no full bond from its Ni to the slab. A form with one may be much lower, and may be the one in which it lands on another face.", "The two faces' tops are bound in unlike ways, so their difference includes a change of path."], "notes_on_the_results": {"doubts": ["Ni(CH2CHCH2)(Cp)* moves an atom of the slab or the layer by 1.41 Å, so it doesn't simply lie on the face as that was cut.", "The top moves an atom of the slab or the layer by 1.38 Å, so it doesn't simply lie on the face as that was cut."]}, "run_times": ["a search for a fragment's layers with the learned potential PET-MAD (129 atoms): 3,088 s on 16 vCPUs (AMD EPYC).", "anneals by molecular dynamics, and relaxations with a learned potential, and not DFT (126 atoms): 99 s on one shared H100.", "relaxations with a learned potential, and not DFT (126 atoms): 1 s on one shared H100.", "rev-vdW-DF2 relaxation of a slab in our DFT code, 2 runs (126 atoms): 67 to 89 s each on 16 vCPUs (AMD EPYC).", "rev-vdW-DF2 single point on a slab in our DFT code, with a search for lower electronic states, 3 runs (126 atoms): 61 to 525 s each on 16 vCPUs (AMD EPYC, Intel Xeon).", "a search for a fragment's poses with the learned potential PET-MAD (145 atoms): 1,147 s on 16 vCPUs (AMD EPYC).", "a search for a step's saddles with the learned potential PET-MAD, 2 runs (145 atoms): 7,331 to 8,614 s each on 16 vCPUs (AMD EPYC, Intel Xeon).", "rev-vdW-DF2 search for a saddle and its ends in our DFT code, with the learned potential PET-MAD choosing the steps, 2 runs (145 atoms): 3,697 to 14,975 s each on 16 vCPUs (AMD EPYC).", "r²SCAN+rVV10 single point on a slab in our DFT code, with a search for lower electronic states, 2 runs (126 to 145 atoms): 257 to 372 s each on 16 vCPUs (AMD EPYC).", "optB88-vdW single point on a slab in our DFT code, with a search for lower electronic states, 2 runs (126 to 145 atoms): 121 to 178 s each on 16 vCPUs (Intel Xeon).", "RPBE single point on a slab in our DFT code, with a search for lower electronic states, 2 runs (126 to 145 atoms): 45 to 60 s each on 16 vCPUs (AMD EPYC).", "rev-vdW-DF2 single point on a slab in our DFT code, with a search for lower electronic states (145 atoms): 182 s on 32 vCPUs (AMD EPYC).", "rev-vdW-DF2 force constants of an adsorbate by finite differences in our DFT code, 4 runs (145 atoms): 1,059 to 1,682 s each on 16 vCPUs (AMD EPYC, Intel Xeon)."]}